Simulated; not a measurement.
{"formula": "Cs2ZrP2", "space_group": "Ibam", "property": "relaxed structure and formation energy", "method": {"name": "r²SCAN+rVV10", "program": "dft"}, "notes": ["A learned potential took the relaxation's first steps, and DFT finished it. No distortion of lower symmetry was looked for, except any that an order of spins or orbitals brings, so the crystal may be unstable against one.", "The hull is built from a list of measured and predicted phases of these elements, in the same method. Most of those were relaxed by a learned potential and then loosely by DFT, which in a few left the potential's cell as it was.", "In our tests the cohesive energies of 22 transition metals missed by 0.4 eV per atom on average, and a compound carries its elements' errors in proportion.", "Our list of phases has no other structure of this formula, so none was compared."], "caution": "Some of these results are doubtful; see the notes after them.", "values": {"formation_energy_eV_per_atom": -0.883, "energy_above_hull_meV_per_atom": 15, "cohesive_energy_eV_per_atom": 3.81, "band_gap_eV": 0.95, "gap_is_direct": true, "least_direct_gap_eV": 0.95, "density_g_per_cm3": 3.74, "volume_Å3_per_atom": 37.23, "magnetic_order": "none", "dimensions_of_bonding": 3, "is_polar": false, "nearest_neighbours_Å": {"Zr–P": 2.54, "Cs–P": 3.57}, "neighbours": {"Cs": "5 P at 3.57 to 3.82 Å [1 more P at 4.24 Å]", "Zr": "4 P at 2.54 Å [ZrP₄ tetrahedron, angles 95 to 117°]", "P": "2 Zr at 2.54 Å (85° apart) and 5 Cs at 3.57 to 3.82 Å"}, "shortest_distances_of_other_pairs_Å": {"Zr–Zr": 3.41, "Cs–Zr": 3.95}, "lowest_mixture_of_other_formulas": [{"formula": "ZrP", "space_group": "P6_3/mmc", "share_of_atoms": 0.4, "formation_energy_eV_per_atom": -1.574, "structure_is_from": "the Materials Project"}, {"formula": "Cs3P2", "space_group": "C2/c", "share_of_atoms": 0.333, "formation_energy_eV_per_atom": -0.523, "structure_is_by_analogy": true}, {"formula": "Cs3P", "space_group": "P6_3cm", "share_of_atoms": 0.267, "formation_energy_eV_per_atom": -0.35, "structure_is_by_analogy": true}], "energy_above_that_mixture_meV_per_atom": 15}, "structure": {"cell": {"a": 7.713, "b": 14.147, "c": 6.825}, "sites": [["Cs", "8j", 0.1361, 0.3449, 0], ["Zr", "4a", 0, 0, 0.25], ["P", "8j", 0.1734, 0.0931, 0]], "relaxed_in": "r²SCAN+rVV10", "before_relaxation": {"source": "a guess, made by putting other elements into another crystal's structure, and relaxing or resizing it with learned potentials", "space_group": "Ibam", "cell": {"a": 7.779, "b": 14.252, "c": 6.798}, "sites": [["Cs", "8j", 0.1447, 0.3447, 0], ["Zr", "4a", 0, 0, 0.25], ["P", "8j", 0.1712, 0.0929, 0]]}}, "notes_on_the_results": {"notes": ["Through its 4 P, Zr shares edges with 2 Zr. That count leaves out Cs.", "The formation energy is relative to bcc Cs, ω-Zr (lower in r²SCAN+rVV10 than its usual form) and black P (measured enthalpies usually start from red P or else from white P, which lies higher).", "The relaxed crystal is itself among the listed phases, one built by analogy with a form of Cs₂ZrAs₂.", "No moments survive from a start with parallel spins.", "The band gap is direct, at the zone-boundary point k = (0, 1, 0). Here k is in the reciprocal axes of the conventional cell.", "At its size, the gap in r²SCAN+rVV10 is typically 20 to 40% too narrow, by our tests, and can be under half the real one."], "on_the_method": {"known_error": "On compounds with a large volume per atom in our tests, it missed measured formation enthalpies by 0.06 eV per atom and volumes by 1.7% on average. Its competing phases and elements may have used any of our builds. Put on one zero, their energies agreed within 0.13 meV per atom in nine of ten, but about one magnetic run in fifty ended in another state."}}, "run_times": {"relaxation_and_ground_state": ["The learned potential PET-MAD, first guess at the structure, which DFT may not use (10 atoms): 7 s on 4 vCPUs (AMD EPYC).", "r²SCAN+rVV10 single point, 2 runs (10 atoms): 18 s (32 k-points, spin-polarised) and 19 s (128 k-points) on 4 vCPUs (Intel Xeon).", "r²SCAN+rVV10 relaxation, 2 runs (10 atoms): 9 s (120 k-points, 2 steps) and 11 s (48 k-points, 6 steps) on 16 vCPUs (Intel Xeon).", "r²SCAN+rVV10 single point with band energies (10 atoms, 72 k-points, bands at 80 k-points): 11 s on 16 vCPUs (Intel Xeon).", "r²SCAN+rVV10 single point with band energies, 2 runs (10 atoms, 72 k-points): 13 s (bands at 11 k-points) and 13 s (bands at 10 k-points) on 4 vCPUs (Intel Xeon).", "Together these used 13 vCPU-minutes."]}}